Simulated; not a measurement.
{"material": "amorphous SiO₂/largely crystalline HfO₂ with an oxide layer of W, at 10.9×10¹⁴ cations/cm²", "family": "thinner and thicker dipole layers between amorphous silica and largely crystalline hafnia", "design": {"dopant": "W", "codopant": null, "share": 50, "cations": 12}, "added_cations_1e14_per_cm2": {"W": 10.88}, "method": "Learned potentials made this structure. NEP89 quenched the two films, and PET-MAD relaxed them, and then, with every mass set to 25 u, melted the middle of the stack at 5000 K, held it at 3200 K for 4.5 ps, cooled it to 1400 K in 9 ps and then to 100 K, and relaxed it. r²SCAN at 500 eV (PAW, Γ point, dipole correction) then relaxed it for up to 12 steps, towards 0.12 eV/Å. Atoms tagged 0 stayed where the potentials put them, and those tagged 2 moved as one body. The undoped stacks' and crystalline oxides' values were calculated beforehand in the DFT code, with the same PAW files. A threshold shift is the vacuum step of a blank, which is the same stack with a layer of HfO₂, less this stack's. Each film's order is measured by the strongest Bragg peak of its outermost 12 cations, which is 1 in a perfect crystal. With only that many atoms, even a glass has a sizeable peak by chance. They are mostly atoms that are held during the melt, so either film can be less ordered nearer the layer. A cell counts only if a chain of bonds to oxygen joins the silica to the hafnia. By our own rule, a bond is within 1.25 times the sum of two covalent radii, or 3.1 Å for Ag, Cd, Hg, Tl, Pb, Bi and Po. This test wasn't applied to the blank's cells, or to those of the check against measurements. The blank's layer has as many cations as this one. What HSE06 adds to the blank is taken from a blank with eight.", "check_against_measurements": "At this dose the method failed its check. With La, Al and Y, mean shifts from the blank were 0.37 V off, where predicting no shift gives 0.29, though the three came out in the measured order. From the stack with no layer, which wasn't the check's zero, they were 0.20 V off. The measured values were interpolated or scaled from other doses, and the other elements and quantities are unchecked at this one. No measured shift was compared for W.", "limits": "There is no silicon channel, gate metal or fixed charge, and the layer was put at the interface by hand. The potentials have no explicit long-range electrostatics. PET-MAD's energies favour large dipoles more than r²SCAN's do, so it probably exaggerates differences between layers. The slab's free faces can set its gap. The melt's height is fixed by an assumed volume for each oxide, which the added thickness mostly repeats.", "zero_of_the_shifts": "The blank only adds HfO₂ to HfO₂, which should shift nothing, yet its vacuum step lies 0.41 ± 0.05 V from that of the stack with no layer, for an unknown cause. So the zero of these shifts is unsure by about that much, and those from the blank were mostly more negative than the measured ones. This layer's mean shift is negative from the blank and positive from the stack with no layer, so the calculation doesn't show which way it moves a threshold.", "threshold_shift_of_all_cells_V": {"mean": -0.392, "standard_error": 0.086, "cells": 108, "mean_from_the_stack_with_no_layer": 0.01}, "r2SCAN": {"vacuum_step_hafnia_less_silica_eV": -1.394, "slab_gap_eV": 2.614, "highest_filled_state_shares": {"Si": 0.0, "O": 0.95, "Hf": 0.04, "W": 0.0}, "lowest_empty_state_shares": {"Si": 0.0, "O": 0.4, "Hf": 0.01, "W": 0.59}, "threshold_shift_V": -0.293, "largest_force_left_eV_per_angstrom": 0.119, "dopants": {"W": {"effective_coordination_number": 4.54, "oxygen_bond_angstrom": 1.831, "share_of_its_oxygens_on_Si": 0.05, "share_of_its_oxygens_on_Hf": 0.39}}, "strongest_Bragg_peak_of_the_outermost": {"Hf": 1.0, "Si": 0.68}, "fewest_bonds_to_cut_to_part_the_films": 2, "Si_O_Si_bridges": 47, "oxygens_on_one_Si": 2, "O_O_bonds": 0}, "structure_from_the_learned_potentials": {"cell_angstrom": [10.5, 10.5, 33.0], "elements": "Si O Si O O O O O O Si O O O O Si Si O Si O Si O O O O Si O Si Si O O Si O O Si Si Si O O O Si O Si O O O Si Si Si Si O O O O O O O O O O O Si Si O O Si O O Si O O O O Hf O O O O O O O O O O O Hf Hf Hf O Hf O O O O O Hf Hf O O Hf O Hf O O O Hf O O O O Hf Hf O O Hf O O O O Hf Hf O O Hf Hf O O Hf O O Hf O O O Hf Hf O O O Hf O Hf O Hf O O O W O O O W O O W O O O O O W O W O O O O O W O O O W O O O O O W O O W W O O O O O W O O W O", "tags": "111010101100101011100001100001100000100110101101111001101110001000011100111121222112111212221112212122221211222122212111211211122111122112212222111111111111111111111111111111111111111111111111", "positions_angstrom": [[5.009, 9.668, 11.664], [10.382, 0.715, 10.252], [2.403, 8.582, 11.583], [9.895, 1.526, 6.302], [5.952, 2.867, 12.464], [2.95, 8.216, 5.58], [3.778, 8.889, 12.407], [3.954, 6.67, 9.005], [2.308, 1.19, 19.494], [10.454, 9.787, 11.015], [7.539, 0.433, 5.534], [5.524, 9.154, 5.505], [1.774, 7.137, 11.876], [8.316, 4.594, 7.946], [7.776, 9.22, 11.555], [4.426, 3.384, 8.828], [3.286, 2.737, 12.676], [7.242, 4.457, 9.14], [1.76, 2.367, 10.644], [0.412, 2.685, 6.845], [1.203, 8.597, 7.491], [1.874, 0.763, 8.469], [1.94, 2.366, 6.429], [7.444, 5.874, 9.9], [8.244, 6.128, 11.292], [10.326, 4.081, 6.28], [7.068, 9.426, 5.975], [8.041, 10.284, 8.575], [0.317, 2.795, 8.474], [5.232, 8.838, 10.254], [1.784, 3.032, 12.12], [9.375, 7.399, 7.526], [2.1, 6.208, 7.074], [9.219, 7.242, 5.908], [4.06, 9.236, 6.235], [2.875, 1.327, 7.279], [1.493, 4.601, 11.927], [3.12, 4.274, 8.5], [8.546, 5.795, 5.583], [7.384, 3.437, 11.963], [6.46, 9.652, 12.387], [1.636, 7.568, 6.302], [7.823, 7.622, 11.664], [5.764, 4.244, 8.475], [7.517, 3.329, 10.32], [4.584, 2.314, 11.798], [8.265, 1.59, 6.411], [4.092, 8.28, 9.239], [0.979, 5.92, 11.158], [4.492, 3.053, 10.378], [7.671, 9.957, 10.092], [0.289, 7.352, 5.375], [3.415, 0.221, 6.236], [9.86, 5.978, 11.227], [2.732, 8.734, 9.991], [9.588, 9.929, 8.239], [10.243, 0.748, 20.489], [4.599, 0.721, 11.513], [9.224, 9.724, 12.07], [7.849, 1.303, 7.989], [10.303, 8.498, 8.289], [2.657, 5.803, 8.549], [1.42, 5.925, 9.59], [7.112, 9.356, 7.607], [8.732, 4.411, 6.402], [4.313, 8.902, 7.786], [8.168, 8.371, 5.374], [0.934, 1.658, 9.467], [1.303, 9.72, 11.898], [10.443, 8.489, 9.951], [4.19, 2.051, 7.925], [7.878, 3.098, 5.909], [4.35, 9.921, 22.429], [2.122, 6.798, 18.996], [0.656, 5.98, 23.962], [8.93, 0.398, 22.782], [0.7, 4.232, 27.625], [2.322, 3.199, 21.661], [4.201, 4.233, 27.625], [0.701, 9.482, 27.626], [9.453, 1.823, 25.616], [3.221, 8.27, 21.639], [3.976, 3.275, 23.759], [7.701, 9.48, 27.625], [0.85, 2.591, 19.962], [4.098, 4.53, 22.151], [5.989, 7.183, 23.503], [4.202, 9.481, 27.625], [2.546, 7.266, 23.467], [5.952, 9.798, 25.806], [5.95, 1.825, 25.616], [9.452, 9.798, 25.805], [9.658, 5.933, 21.832], [4.276, 8.481, 23.846], [0.748, 4.663, 22.278], [2.45, 8.331, 27.196], [4.198, 7.041, 27.563], [1.12, 8.927, 20.414], [9.452, 3.081, 27.198], [5.621, 3.314, 21.845], [4.202, 5.666, 26.095], [7.704, 4.232, 27.626], [7.704, 7.04, 27.566], [4.203, 1.791, 27.573], [9.409, 7.179, 23.444], [2.451, 4.55, 25.807], [0.844, 8.431, 23.348], [9.908, 2.266, 18.515], [9.452, 4.545, 25.803], [5.952, 3.081, 27.199], [9.452, 8.33, 27.197], [9.277, 8.588, 21.87], [0.702, 7.039, 27.57], [4.203, 0.419, 26.1], [2.446, 7.077, 25.612], [4.24, 5.895, 23.946], [0.702, 1.79, 27.571], [7.696, 8.542, 23.72], [9.316, 5.676, 19.775], [0.441, 9.999, 22.123], [2.453, 1.828, 25.618], [6.059, 8.642, 21.882], [9.561, 2.233, 23.508], [2.452, 3.083, 27.2], [0.652, 0.744, 23.892], [2.417, 0.305, 22.159], [2.394, 1.976, 23.463], [5.953, 4.549, 25.808], [5.952, 7.074, 25.614], [5.86, 2.29, 23.46], [4.18, 0.773, 23.944], [2.404, 5.824, 22.037], [7.691, 6.041, 23.939], [7.703, 0.416, 26.098], [0.701, 5.668, 26.096], [0.808, 3.33, 23.869], [10.111, 2.949, 21.703], [7.702, 1.79, 27.568], [0.703, 0.418, 26.099], [4.672, 7.693, 19.649], [7.704, 5.665, 26.096], [9.455, 7.074, 25.614], [5.952, 8.331, 27.196], [2.453, 9.802, 25.809], [7.675, 5.0, 12.33], [8.477, 2.538, 12.773], [6.599, 9.908, 16.679], [4.729, 0.299, 20.468], [7.728, 0.493, 17.777], [0.653, 2.405, 13.104], [9.846, 8.511, 17.41], [6.346, 0.451, 22.671], [8.231, 3.16, 15.474], [8.767, 1.048, 19.26], [7.403, 5.961, 20.259], [0.055, 3.624, 15.355], [1.913, 3.368, 18.254], [5.407, 6.162, 21.802], [2.383, 4.587, 15.857], [3.245, 3.357, 17.075], [0.802, 8.057, 16.461], [9.642, 2.413, 14.251], [3.089, 9.47, 18.533], [5.733, 8.273, 16.448], [8.298, 8.778, 16.535], [6.156, 6.24, 18.015], [8.51, 5.902, 15.644], [5.618, 6.171, 19.856], [4.612, 4.66, 16.875], [3.363, 6.965, 16.143], [6.535, 0.184, 15.184], [2.652, 8.215, 19.808], [3.16, 1.989, 16.055], [7.726, 2.812, 23.795], [4.477, 4.834, 19.883], [4.367, 2.382, 18.406], [0.252, 5.54, 16.986], [9.136, 4.514, 16.403], [9.682, 0.846, 14.887], [10.17, 10.04, 18.122], [7.662, 9.637, 22.072], [3.938, 0.693, 18.955], [7.723, 2.122, 20.058], [5.151, 0.07, 17.585], [5.868, 6.022, 14.943], [0.46, 4.604, 20.084], [8.609, 4.6, 18.143], [5.144, 6.43, 16.413], [9.575, 7.403, 18.796], [7.865, 9.986, 20.305], [1.593, 6.234, 15.921], [1.022, 6.357, 14.339]]}, "structure_after_r2SCAN": {"cell_angstrom": [10.5, 10.5, 33.0], "elements": "Si O Si O O O O O O Si O O O O Si Si O Si O Si O O O O Si O Si Si O O Si O O Si Si Si O O O Si O Si O O O Si Si Si Si O O O O O O O O O O O Si Si O O Si O O Si O O O O Hf O O O O O O O O O O O Hf Hf Hf O Hf O O O O O Hf Hf O O Hf O Hf O O O Hf O O O O Hf Hf O O Hf O O O O Hf Hf O O Hf Hf O O Hf O O Hf O O O Hf Hf O O O Hf O Hf O Hf O O O W O O O W O O W O O O O O W O W O O O O O W O O O W O O O O O W O O W W O O O O O W O O W O", "tags": "111010101100101011100001100001100000100110101101111001101110001000011100111121222112111212221112212122221211222122212111211211122111122112212222111111111111111111111111111111111111111111111111", "positions_angstrom": [[5.024, 9.651, 11.655], [10.401, 0.726, 10.264], [2.414, 8.588, 11.572], [9.895, 1.526, 6.302], [6.006, 2.836, 12.453], [2.95, 8.216, 5.58], [3.787, 8.886, 12.399], [3.954, 6.67, 9.005], [2.67, 1.289, 19.274], [10.459, 9.79, 11.015], [7.539, 0.433, 5.534], [5.524, 9.154, 5.505], [1.792, 7.138, 11.844], [8.316, 4.594, 7.946], [7.789, 9.208, 11.553], [4.426, 3.384, 8.828], [3.342, 2.746, 12.656], [7.243, 4.456, 9.137], [1.817, 2.372, 10.602], [0.412, 2.685, 6.845], [1.203, 8.597, 7.491], [1.874, 0.763, 8.469], [1.94, 2.366, 6.429], [7.448, 5.866, 9.906], [8.262, 6.116, 11.29], [10.326, 4.081, 6.28], [7.068, 9.426, 5.975], [8.041, 10.284, 8.575], [0.317, 2.795, 8.474], [5.243, 8.818, 10.249], [1.855, 3.036, 12.073], [9.375, 7.399, 7.526], [2.1, 6.208, 7.074], [9.219, 7.242, 5.908], [4.06, 9.236, 6.235], [2.875, 1.327, 7.279], [1.531, 4.599, 11.901], [3.12, 4.274, 8.5], [8.546, 5.795, 5.583], [7.429, 3.419, 11.944], [6.467, 9.62, 12.386], [1.636, 7.568, 6.302], [7.856, 7.611, 11.667], [5.764, 4.244, 8.475], [7.538, 3.321, 10.303], [4.635, 2.299, 11.783], [8.265, 1.59, 6.411], [4.097, 8.278, 9.235], [0.994, 5.918, 11.143], [4.527, 3.05, 10.373], [7.672, 9.953, 10.093], [0.289, 7.352, 5.375], [3.415, 0.221, 6.236], [9.878, 5.961, 11.226], [2.743, 8.755, 9.984], [9.588, 9.929, 8.239], [10.589, 0.85, 20.288], [4.631, 0.709, 11.494], [9.228, 9.732, 12.069], [7.849, 1.303, 7.989], [10.303, 8.498, 8.289], [2.657, 5.803, 8.549], [1.412, 5.926, 9.574], [7.112, 9.356, 7.607], [8.732, 4.411, 6.402], [4.313, 8.902, 7.786], [8.168, 8.371, 5.374], [0.945, 1.662, 9.461], [1.307, 9.712, 11.899], [10.443, 8.492, 9.952], [4.19, 2.051, 7.925], [7.878, 3.098, 5.909], [4.665, 10.006, 22.206], [2.436, 6.896, 18.734], [0.961, 6.076, 23.738], [9.239, 0.494, 22.563], [1.012, 4.321, 27.394], [2.64, 3.282, 21.44], [4.514, 4.321, 27.394], [1.013, 9.57, 27.394], [9.765, 1.912, 25.385], [3.554, 8.35, 21.399], [4.293, 3.373, 23.534], [8.014, 9.569, 27.394], [1.197, 2.691, 19.774], [4.414, 4.601, 21.911], [6.298, 7.26, 23.262], [4.515, 9.57, 27.394], [2.877, 7.356, 23.236], [6.264, 9.887, 25.574], [6.262, 1.914, 25.385], [9.765, 9.887, 25.574], [9.965, 6.02, 21.63], [4.596, 8.577, 23.615], [1.065, 4.761, 22.069], [2.763, 8.419, 26.965], [4.51, 7.13, 27.332], [1.45, 8.994, 20.186], [9.765, 3.17, 26.967], [5.937, 3.389, 21.608], [4.514, 5.755, 25.864], [8.016, 4.32, 27.395], [8.016, 7.128, 27.335], [4.515, 1.88, 27.341], [9.731, 7.272, 23.225], [2.764, 4.639, 25.576], [1.178, 8.521, 23.111], [10.296, 2.337, 18.289], [9.765, 4.634, 25.572], [6.264, 3.17, 26.968], [9.765, 8.419, 26.966], [9.601, 8.676, 21.646], [1.014, 7.128, 27.338], [4.515, 0.508, 25.869], [2.758, 7.165, 25.381], [4.567, 5.99, 23.711], [1.015, 1.879, 27.34], [8.015, 8.655, 23.503], [9.63, 5.771, 19.599], [0.773, 10.084, 21.897], [2.766, 1.917, 25.386], [6.396, 8.722, 21.639], [9.871, 2.325, 23.285], [2.764, 3.172, 26.969], [0.968, 0.832, 23.653], [2.745, 0.395, 21.93], [2.714, 2.069, 23.244], [6.265, 4.637, 25.576], [6.265, 7.163, 25.382], [6.176, 2.376, 23.236], [4.494, 0.866, 23.715], [2.723, 5.909, 21.818], [8.002, 6.141, 23.698], [8.015, 0.505, 25.867], [1.014, 5.757, 25.865], [1.128, 3.421, 23.653], [10.425, 3.051, 21.49], [8.014, 1.878, 27.336], [1.016, 0.507, 25.868], [4.988, 7.768, 19.393], [8.016, 5.754, 25.865], [9.767, 7.162, 25.383], [6.264, 8.42, 26.964], [2.765, 9.891, 25.577], [7.712, 4.977, 12.323], [8.548, 2.527, 12.733], [6.954, 9.971, 16.464], [5.064, 0.35, 20.239], [8.076, 0.566, 17.556], [0.731, 2.369, 13.036], [10.188, 8.6, 17.245], [6.656, 0.531, 22.456], [8.388, 3.243, 15.397], [9.118, 1.145, 19.035], [7.718, 6.114, 20.043], [0.226, 3.659, 15.233], [2.352, 3.524, 18.168], [5.709, 6.241, 21.558], [2.654, 4.595, 15.755], [3.63, 3.409, 16.939], [1.14, 8.098, 16.314], [9.745, 2.427, 14.188], [3.395, 9.562, 18.289], [6.081, 8.333, 16.23], [8.648, 8.839, 16.346], [6.466, 6.257, 17.774], [8.736, 5.984, 15.58], [5.934, 6.247, 19.611], [4.977, 4.685, 16.56], [3.683, 6.97, 15.957], [6.883, 0.254, 14.976], [2.984, 8.302, 19.561], [3.451, 1.974, 16.017], [8.035, 2.9, 23.571], [4.786, 4.913, 19.631], [4.788, 2.466, 18.253], [0.508, 5.584, 16.875], [9.359, 4.575, 16.3], [9.799, 0.874, 14.86], [10.523, 10.14, 17.924], [7.984, 9.725, 21.86], [4.285, 0.769, 18.728], [8.075, 2.26, 19.772], [5.505, 0.124, 17.368], [6.153, 6.131, 14.655], [0.782, 4.702, 19.885], [8.881, 4.628, 18.047], [5.476, 6.501, 16.156], [9.886, 7.508, 18.636], [8.218, 10.12, 20.096], [1.876, 6.246, 15.826], [1.273, 6.337, 14.26]]}, "notes_on_the_results": {"note": "This is one small cell. Its step scatters from cell to cell by 0.6 to 1.2 V, depending on the layer, so only the mean of many is a prediction. A state's shares are as the DFT code divides it among the atoms, and another division would give other shares. In 25 of the 108 cells in the mean, cutting 3 bonds or fewer would part the two films. The other 83 have a mean shift of −0.36 ± 0.10 V."}, "run_times": ["melt and quench of 2 cells with the learned potential PET-MAD, 64 runs (192 atoms): 2,823 to 6,207 s each on 4 vCPUs (AMD EPYC, Intel Xeon).", "r²SCAN relaxation, 128 runs (192 atoms): 179 to 1,510 s each on 16 vCPUs (AMD EPYC, Intel Xeon).", "HSE06 single point, 4 runs (192 atoms): 663 to 1,367 s each on 16 vCPUs (AMD EPYC, Intel Xeon)."]}